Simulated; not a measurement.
{"step": "SiCl3* → SiCl2* + Cl*", "face": "Mo(321)", "about": "Part of a network of reactions for the thermal atomic layer deposition of Mo on itself. The slab was cut from the crystal at rev-vdW-DF2's lattice (a = 3.149 Å), and is 8.2 Å thick, with its lowest 45% of atoms held. It has narrow (110) terraces, between close-packed steps. In rev-vdW-DF2's tests of this slab with Cl, CO and an adatom, a finer k-mesh than the energies' moved an energy of adsorption by up to 0.02 eV (0.9%), a wider cell (where the site was the same) by 0.010 eV (0.5%), and more held layers by 0.007 eV (0.4%), where the percentages are of those energies' mean size.", "method": "Plane-wave PAW DFT in our DFT code. rev-vdW-DF2 made the structures and vibrations, from starts that learned potentials proposed, and r²SCAN+rVV10, optB88-vdW and RPBE are single points on those structures. optB88-vdW is close kin to rev-vdW-DF2, so their agreement shows little, and RPBE has no dispersion, so it binds large fragments too weakly. A star marks what is adsorbed. Each fragment is alone in its cell on a clean face, where a film that grows is crowded and rough. Energies are electronic, with no zero-point energy unless they say so. The slab is Mo66, with its lowest 30 atoms held, in a cell of 1.11 nm² by 25 Å, with a dipole correction. Its k-mesh is 2×2 shifted for structures and 3×3 for energies, which are extrapolated from a Gaussian smearing of 0.2 eV. Each energy had a search for lower electronic states. rev-vdW-DF2's also tested for a magnet, and the other methods have spin only where it found one. Wavenumbers are with the slab held still, so by the reduced mass the stretch of a bond to one of its atoms is too low, by up to about half where that atom is much the lighter. Reactants and products are each at their lowest found, and apart, from runs that aren't among those timed here. Atoms count as bonded within 1.22 times the sum of their covalent radii plus 0.1 Å, and hollows of different stacking aren't told apart.", "search": "The learned potential PET-MAD began 18 scans and 40 guesses with the bonds half made, and refined the lowest, which it also tried at 24 other places. Another learned potential climbed from 32 copies of the lowest tops. DFT tried 3 of the lowest paths, and a lower one may exist. Moves between sites and conformers are taken to be faster than the step. One calculator jumped between all these structures, which is the likely cause of any warning on its trajectory's energy.", "known_errors": ["Against 15 barriers of small molecules on Ru, Rh, Ir and NiAl, derived from measurements (three are those of functionals that match molecular beams, one of them RPBE), the mean absolute error was 0.41 eV (46% of the mean size) in rev-vdW-DF2, 0.50 (55%) in r²SCAN+rVV10, 0.35 (39%) in optB88-vdW and 0.16 (18%) in RPBE. On average rev-vdW-DF2 put the 7 from the gas 0.56 eV (77%) too low, the 5 splittings on the surface 0.29 eV (31%) too low and the 3 recombinations 0.28 eV (22%) too high. In rev-vdW-DF2, 29 differences between them of over 0.2 eV (0.87 on average) were 58% off, and 86% had the right sign. So rev-vdW-DF2 missed our pass mark (0.2 eV and 25%, with differences under 50% off and 85% right in sign). RPBE met it. Trends between faces are barely tested. No measured case had a halogen, a precursor or a large ligand, or was on Mo or a silicide.", "A random 162 steps were searched again on PET-MAD alone, about three times as hard and from another seed. In rev-vdW-DF2 its top was over 0.1 eV lower (about 14% of a typical barrier) in 24, and that much higher in 11. Only 10 of the lower ones were converged saddles that lead to the products, and those were at most 0.5 eV lower.", "As a test of the program alone, VASP made r²SCAN+rVV10 single points on the same structures for 1099 steps of smaller fragments without spin. Its barriers differed from our DFT code's by a mean 0.004 eV (0.6% of their mean size), and by at most 0.03."], "outcome": "The top is a saddle that was converged on DFT's forces, with a negative curvature along its mode. DFT relaxations from its two sides gave the structures before and after it. Those could stop at 0.05 eV/Å, so either may be a shelf and no true minimum.", "top_above_the_reactants_eV": {"rev-vdW-DF2": 0.07, "r²SCAN+rVV10": 0.11, "optB88-vdW": 0.07, "RPBE": 0.07, "range": "0.04 eV, of values near zero (0.04 eV without RPBE)"}, "rates": {"about": "By transition-state theory, at kT/h over the highest in free energy of the top and the two sides, with no tunnelling, diffusion or count of equivalent paths. Where two fragments meet, a constant is per site, and is to be multiplied by both coverages. The adsorbate's atoms vibrate harmonically on a rigid slab, with imaginary modes and those under 50 cm⁻¹ raised to that, which understates the entropy of what is loosely bound.", "°C": [200, 300, 400], "forward": {"rev-vdW-DF2_zero_point_change_to_the_top_eV": -0.01, "rev-vdW-DF2_prefactor_over_the_top_at_300_°C_per_s": "4.4e+12", "log10_rate_constant_per_s": {"rev-vdW-DF2": [12.0, 12.2, 12.2], "r²SCAN+rVV10": [11.6, 11.8, 11.9], "optB88-vdW": [12.0, 12.1, 12.2], "RPBE": [12.0, 12.1, 12.2], "range": [0.4, 0.4, 0.3], "range_without_RPBE": [0.4, 0.4, 0.3]}}}, "in_rev-vdW-DF2": {"apart": {"SiCl3*": "Cl to 1 Mo (×2); Cl to 2 Mo", "Cl*": "Cl to 2 Mo"}, "along_the_path": {"before": {"eV_against_the_top_on_the_structures_mesh": -0.06, "parting_Cl1–Si2_Å": 2.49, "bonded": "Cl to 2 Mo; Cl to 1 Mo (×2)"}, "top": {"eV_against_the_top_on_the_structures_mesh": 0.0, "parting_Cl1–Si2_Å": 2.7, "bonded": "Cl to 2 Mo; Cl to 1 Mo (×2)"}, "after": {"eV_against_the_top_on_the_structures_mesh": -2.66, "parting_Cl1–Si2_Å": 3.43, "bonded": "Cl to 2 Mo (×2); Si to 3 Mo; Cl to 3 Mo"}}, "at_the_top": {"bonds_to_the_slab_Å": {"Cl1–Mo(s)": [2.5, 2.53], "Cl3–Mo(s)": [2.66], "Cl4–Mo(s)": [2.52]}, "own_bonds_Å": {"Cl1–Si2": 2.7, "Si2–Cl3": 2.19, "Si2–Cl4": 2.27}, "bader_charge_e": -0.84, "bader_charges_e": {"Cl1": -0.62, "Si2": 1.21, "Cl3": -0.73, "Cl4": -0.69}, "work_function_eV": {"clean": 4.45, "with_it": 4.16}, "d_band_centre_of_the_bonded_atoms_when_clean_eV": -0.16, "largest_move_of_a_slab_atom_Å": 0.1, "wavenumbers_cm-1": "115i 37 43 64 86 125 143 144 178 221 297 368", "structure_Å": "Cl1 0.00 0.00 2.12; Si2 0.39 -2.43 3.23; Cl3 -0.82 -3.66 1.88; Cl4 2.48 -3.03 2.57; Mo(s) -1.19 0.81 0.07; Mo(s) 0.84 -1.11 0.02; Mo(s) -0.18 -3.46 -0.69; Mo(s) 2.84 -3.00 0.08"}}, "notes": ["SiCl2* has no energy, as it relaxed to 2 Cl* + Si*.", "Past the top further bonds part, to give 3 Cl* + Si*, so the path doesn't end at the equation's products, and any backward rate follows only from detailed balance."], "run_times": ["a search for a fragment's poses with the learned potential PET-MAD (70 atoms): 444 s on 16 vCPUs (AMD EPYC).", "a search for a step's saddles with the learned potential PET-MAD (70 atoms): 617 s on 16 vCPUs (AMD EPYC).", "rev-vdW-DF2 search for a saddle and its ends in our DFT code, with the learned potential PET-MAD choosing the steps, 2 runs (70 atoms): 1,519 to 2,364 s each on 16 vCPUs (AMD EPYC, Intel Xeon).", "rev-vdW-DF2 relaxation of a slab in our DFT code (66 atoms): 29 s on 16 vCPUs (AMD EPYC).", "rev-vdW-DF2 single point on a slab in our DFT code, with a search for lower electronic states, 3 runs (66 to 70 atoms): 16 to 407 s each on 16 vCPUs (AMD EPYC).", "r²SCAN+rVV10 single point on a slab in our DFT code, with a search for lower electronic states, 2 runs (66 to 70 atoms): 117 to 557 s each on 16 vCPUs (AMD EPYC, Intel Xeon).", "optB88-vdW single point on a slab in our DFT code, with a search for lower electronic states, 2 runs (66 to 70 atoms): 36 to 61 s each on 16 vCPUs (AMD EPYC).", "RPBE single point on a slab in our DFT code, with a search for lower electronic states, 2 runs (66 to 70 atoms): 34 to 52 s each on 16 vCPUs (AMD EPYC).", "searches for saddles and their ends with a learned potential, and not DFT (70 atoms): 17 s on one shared H100.", "rev-vdW-DF2 force constants of an adsorbate by finite differences in our DFT code (70 atoms): 405 s on 16 vCPUs (Intel Xeon)."]}